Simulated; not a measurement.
{"formula": "VTeS", "space_group": "C2/m", "property": "band gap", "method": {"name": "HSE06, without phonons or spin–orbit coupling", "program": "dft", "known_error": "In our tests HSE06 left no gap in two magnets that are measured to have one of about 1 eV or more."}, "notes": ["The calculation keeps the crystal's symmetry, so it could miss a gap that needs orbitals or charges to order, or atoms to pair.", "The remaining notes are on the crystal's structure and ground state.", "Without a U, r²SCAN+rVV10 can turn an insulating sulfide or selenide with moments into a metal, as r²SCAN did GaV₄S₈ in our tests, though most such metals had no gap in HSE06 either.", "r²SCAN+rVV10 can give a metal moments that are too large, or that the real one lacks, and can choose the wrong order."], "caution": "The crystal's structure or ground state is in some doubt; see the notes after the results.", "structure": {"cell": {"a": 13.673, "b": 3.306, "c": 6.395, "beta": 115.67}, "sites": [["V", "4i", 0.2454, 0, 0.1932], ["Te", "4i", 0.123, 0, 0.4496], ["S", "4i", 0.3709, 0, 0.0377]], "relaxed_in": "r²SCAN+rVV10", "starting_structure": "a calculated one from the Alexandria database"}, "values": {"band_gap_eV": 0.0}, "ground_state": {"method": "r²SCAN+rVV10", "program": "dft", "energy_above_hull_meV_per_atom": 105, "band_gap_eV": 0.0, "band_gap_with_spin_orbit_eV": 0.0, "magnetic_order": "antiferromagnetic", "kind_of_order_is_decided_in_this_method": false}, "notes_on_the_results": {"notes": ["The remaining notes are on the crystal's structure and ground state.", "The magnetic order is undecided, since the lowest states are too close to rank with confidence."]}, "run_times": {"this_property": ["HSE06 single point with band energies, 2 runs (12 atoms, 70 k-points, bands at 7 k-points, spin-polarised): 63 to 73 s each on 16 vCPUs.", "PBEsol+U single point, 5 runs (12 atoms, 15 k-points, spin-polarised): 5 to 48 s each on 4 vCPUs, summing to 89 s.", "PBEsol+U search for the lowest filling of the orbitals (12 atoms, 15 k-points, spin-polarised, light settings): 64 s on 4 vCPUs (Intel Xeon Platinum 8124M).", "PBEsol+U single point, 2 runs (12 atoms, 15 k-points, spin-polarised): 1.7 to 1.9 min each on 4 vCPUs.", "Together these used 61 vCPU-minutes."]}}